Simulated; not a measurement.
{"series": "A molecule breaks one of a surface atom's bonds (the etchant: HCl; the proton's relay: none; the surface: Si₀.₅Ge₀.₅(100)-(2×1), with one Cl on each dimer atom; the site: 6; the atom's end groups at first: Cl; the kind of bond: one to the solid; the earlier steps' gas: Cl₂)", "what_changes": "the number of earlier steps on that atom, and where an atom has unlike bonds the one that breaks", "about": "These values are gathered from the members' own records, and the series may have further members that aren't given here. A pair of members is compared in the methods that have both. The methods disagree on it if two put it in opposite orders, each by more than any stated margin, and it's otherwise too close to tell if one is within that margin. Signs are counted likewise. A percentage is null where the mean size is within the margin. Agreement between methods doesn't show that they're right.", "quantities": [{"quantity": "the barrier from the lowest earlier minimum on the surface to the saddle, in eV"}, {"quantity": "the largest rise on the whole way from the reactants to the products, any desorption included, in eV"}, {"quantity": "the saddle's energy from the gas, in eV"}, {"quantity": "the adsorption energy, in eV", "methods_and_checks": ["Plane-wave PAW DFT on slabs in VASP 6.6.1, with no zero-point terms. A learned potential proposed the structures, r²SCAN+rVV10 converged them, and any other method is a single point on those. Where 17 saddles from the same search were set against experiments, mostly for small molecules on silicon and metals, r²SCAN+rVV10's energy from the gas was off by 0.38 eV on average (70% of their mean size), and too low in 16. Against seven measured activation energies of eliminations from silanes, halodisilanes and germanes in the gas, r²SCAN+rVV10 with zero-point terms was off by 0.18 eV on average (8%), and missed our mark on the changes between like reactions (0.28 eV off, or about 100% of their mean size). On those molecules ωB97M-V (7%) and CCSD(T) (5%) met our marks. The highest step of one atom's removal didn't predict the measured activation energies of eight whole etches of Si and SiO₂, and missed our mark. Three of those, all by halogens or their atoms, had a stage for which no path to a stable product was found, and the other five were off by 0.8 eV on average (about 80%). These checks, and any counts of repeated searches, are from calculations in our DFT code, another code. The quickest 26 of 28 steps that were searched afresh in both codes had the same sort of outcome, though in one a search found only a part of the path. Their r²SCAN+rVV10 barriers and other energies differed by a mean 0.018 eV (under 2%), and by at most 0.05 eV but for two reaction energies (0.13 and 0.28 eV), whose searches probably found different products. The other 2 weren't compared. RPBE has no dispersion term, so can put a state that dispersion binds, as it does a large adsorbed molecule, far too high. The methods' agreement is therefore also counted without it. A value “on a cluster” is a hybrid's on the slab, corrected to the named method on a cluster that is cut from it, and so isn't independent of that hybrid's."], "agreement": {"margin": 0.03, "all methods but RPBE and ωB97M-V on a cluster": {"on_each_pair's_order": {"agree": 0, "disagree": 0, "too_close_to_tell": 3}}, "all methods": {"on_each_pair's_order": {"agree": 0, "disagree": 0, "too_close_to_tell": 3}}, "HSE06-D3(BJ) against r²SCAN+rVV10": {"on_each_pair's_order": {"agree": 0, "disagree": 0, "too_close_to_tell": 3}, "mean_difference": -0.00667, "mean_absolute_difference_as_percent_of_the_mean_size": 3.8}, "rev-vdW-DF2 against r²SCAN+rVV10": {"on_each_pair's_order": {"agree": 0, "disagree": 0, "too_close_to_tell": 3}, "mean_difference": 0.0133, "mean_absolute_difference_as_percent_of_the_mean_size": 7.7}, "RPBE against r²SCAN+rVV10": {"on_each_pair's_order": {"agree": 0, "disagree": 0, "too_close_to_tell": 3}, "mean_difference": 0.233, "mean_absolute_difference_as_percent_of_the_mean_size": 134.6}, "ωB97M-V on a cluster against r²SCAN+rVV10": {"on_each_pair's_order": {"agree": 0, "disagree": 0, "too_close_to_tell": 3}, "mean_difference": 0.01, "mean_absolute_difference_as_percent_of_the_mean_size": 5.8}}}, {"quantity": "the reaction energy, in eV", "methods_and_checks": ["Plane-wave PAW DFT on slabs in VASP 6.6.1, with no zero-point terms. A learned potential proposed the structures, r²SCAN+rVV10 converged them, and any other method is a single point on those. Where 17 saddles from the same search were set against experiments, mostly for small molecules on silicon and metals, r²SCAN+rVV10's energy from the gas was off by 0.38 eV on average (70% of their mean size), and too low in 16. Against seven measured activation energies of eliminations from silanes, halodisilanes and germanes in the gas, r²SCAN+rVV10 with zero-point terms was off by 0.18 eV on average (8%), and missed our mark on the changes between like reactions (0.28 eV off, or about 100% of their mean size). On those molecules ωB97M-V (7%) and CCSD(T) (5%) met our marks. The highest step of one atom's removal didn't predict the measured activation energies of eight whole etches of Si and SiO₂, and missed our mark. Three of those, all by halogens or their atoms, had a stage for which no path to a stable product was found, and the other five were off by 0.8 eV on average (about 80%). These checks, and any counts of repeated searches, are from calculations in our DFT code, another code. The quickest 26 of 28 steps that were searched afresh in both codes had the same sort of outcome, though in one a search found only a part of the path. Their r²SCAN+rVV10 barriers and other energies differed by a mean 0.018 eV (under 2%), and by at most 0.05 eV but for two reaction energies (0.13 and 0.28 eV), whose searches probably found different products. The other 2 weren't compared. RPBE has no dispersion term, so can put a state that dispersion binds, as it does a large adsorbed molecule, far too high. The methods' agreement is therefore also counted without it. A value “on a cluster” is a hybrid's on the slab, corrected to the named method on a cluster that is cut from it, and so isn't independent of that hybrid's."], "agreement": {"margin": 0.03, "all methods but RPBE and ωB97M-V on a cluster": {"on_each_pair's_order": {"agree": 3, "disagree": 0}}, "all methods": {"on_each_pair's_order": {"agree": 3, "disagree": 0}}, "HSE06-D3(BJ) against r²SCAN+rVV10": {"on_each_pair's_order": {"agree": 3, "disagree": 0}, "mean_difference": 0.0733, "mean_absolute_difference_as_percent_of_the_mean_size": 13.3}, "rev-vdW-DF2 against r²SCAN+rVV10": {"on_each_pair's_order": {"agree": 3, "disagree": 0}, "mean_difference": 0.0967, "mean_absolute_difference_as_percent_of_the_mean_size": 17.5}, "RPBE against r²SCAN+rVV10": {"on_each_pair's_order": {"agree": 3, "disagree": 0}, "mean_difference": 0.917, "mean_absolute_difference_as_percent_of_the_mean_size": 165.7}}}]}